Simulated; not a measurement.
{"material": "amorphous SiO₂/largely crystalline HfO₂ with an oxide layer of 75% Ti and 25% Li", "family": "dipole layers between amorphous silica and largely crystalline hafnia", "design": {"dopant": "Li", "codopant": "Ti", "share": 75}, "added_cations_1e14_per_cm2": {"Li": 1.81, "Ti": 5.44}, "method": "Learned potentials made this structure. NEP89 quenched the two films, and PET-MAD relaxed them, and then, with every mass set to 25 u, melted the middle of the stack at 5000 K, held it at 3200 K for 4.5 ps, cooled it to 1400 K in 9 ps and then to 100 K, and relaxed it. r²SCAN at 500 eV (PAW, Γ point, dipole correction) then relaxed it for up to 12 steps, towards 0.12 eV/Å. Atoms tagged 0 stayed where the potentials put them, and those tagged 2 moved as one body. The undoped stacks' and crystalline oxides' values were calculated beforehand in the DFT code, with the same PAW files. A threshold shift is the vacuum step of a blank, which is the same stack with a layer of HfO₂, less this stack's.", "check_against_measurements": "This method missed its check: for six elements, differences between mean shifts were 0.32 V off, where 0.25 was allowed and predicting no change gives 0.44. That supports a large change's direction, and not its size. The other quantities are unchecked. No measured shift was compared for Li. Measured with Ti alone, in other stacks: about +0.25 V for 1 nm of its oxide (Maeng et al., Applied Physics Letters 96, 082905, 2010).", "limits": "There is no silicon channel, gate metal or fixed charge, and the layer was put at the interface by hand. The potentials have no explicit long-range electrostatics. PET-MAD's energies favour large dipoles more than r²SCAN's do, so it probably exaggerates differences between layers. The slab's free faces can set its gap. The melt's height is fixed by an assumed volume for each oxide, which the added thickness mostly repeats.", "note": "This is one small glass. Its step scatters from glass to glass by 0.6 to 1.2 V, depending on the layer, so only the mean of many is a prediction. A state's shares are as the DFT code divides it among the atoms, and another division would give other shares.", "zero_of_the_shifts": "The blank only adds HfO₂ to HfO₂, which should shift nothing, yet its vacuum step lies 0.26 ± 0.05 V from that of the stack with no layer, for an unknown cause. So the zero of these shifts is unsure by about that much, and those from the blank were mostly more negative than the measured ones.", "threshold_shift_of_all_cells_V": {"mean": -0.454, "standard_error": 0.077, "cells": 128, "mean_from_the_stack_with_no_layer": -0.189}, "r2SCAN": {"vacuum_step_hafnia_less_silica_eV": -1.652, "slab_gap_eV": 3.397, "highest_filled_state_shares": {"O": 0.94, "Si": 0.02, "Hf": 0.0, "Ti": 0.03, "Li": 0.01}, "lowest_empty_state_shares": {"O": 0.2, "Si": 0.01, "Hf": 0.04, "Ti": 0.75, "Li": 0.0}, "threshold_shift_V": 0.736, "largest_force_left_eV_per_angstrom": 0.109, "dopants": {"Li": {"effective_coordination_number": 3.08, "oxygen_bond_angstrom": 1.98, "share_of_its_oxygens_on_Si": 0.43, "share_of_its_oxygens_on_Hf": 0.57}, "Ti": {"effective_coordination_number": 4.21, "oxygen_bond_angstrom": 1.851, "share_of_its_oxygens_on_Si": 0.59, "share_of_its_oxygens_on_Hf": 0.32}}, "Si_O_Si_bridges": 40, "oxygens_on_one_Si": 16, "O_O_bonds": 0}, "structure_from_the_learned_potentials": {"cell_angstrom": [10.5, 10.5, 29.0], "elements": "O O O O O O O O O O Si O O Si O Si O Si Si Si O O Si O Si Si O O O O O O O O O Si Si Si Si O O O O Si Si Si Si O O O O O O Si O Si Si Si O Si Si O O O Si O O O O O O O O O Hf O O Hf O O O O Hf Hf O Hf Hf O O O O O O O Hf Hf Hf O O O Hf O O O O Hf O O O O O Hf Hf O O O O Hf O O O Hf Hf O O Hf Hf O O O Hf O Hf O O Hf Hf O Hf O Hf O O O Ti Li Ti O Ti O Ti Ti O O O O O O O Ti O O O O Li", "tags": "111111010110011001101100110001111110100000001100101011010100010101000000212212122222111121121111122112211112221212222211212122112222211111212211111111111111111111111", "positions_angstrom": [[5.015, 4.346, 12.452], [9.37, 5.384, 15.9], [10.32, 10.243, 11.136], [1.77, 0.541, 9.652], [9.549, 4.365, 11.281], [0.123, 3.573, 13.607], [4.453, 9.65, 6.947], [10.237, 0.55, 13.577], [8.537, 1.467, 6.498], [8.987, 6.915, 10.924], [3.712, 4.471, 11.463], [7.376, 3.233, 5.186], [0.946, 4.693, 7.187], [5.836, 10.052, 14.629], [5.748, 0.018, 10.7], [6.876, 3.673, 9.109], [5.668, 2.308, 6.71], [6.047, 9.252, 11.663], [2.058, 2.066, 10.33], [7.638, 4.477, 6.226], [7.414, 4.811, 10.093], [6.96, 2.125, 9.624], [7.037, 1.801, 5.971], [3.736, 7.984, 9.006], [1.468, 0.017, 16.423], [0.23, 10.375, 9.583], [4.227, 7.091, 6.599], [0.634, 2.072, 6.779], [2.06, 8.692, 7.081], [1.756, 9.509, 15.256], [6.101, 3.711, 15.451], [4.009, 5.706, 10.429], [7.974, 4.158, 13.738], [1.272, 1.859, 11.748], [9.733, 5.989, 13.192], [10.15, 5.696, 7.211], [2.084, 8.834, 13.827], [1.544, 3.213, 7.517], [5.978, 0.838, 9.358], [6.539, 0.26, 5.594], [0.088, 8.867, 8.913], [5.784, 6.479, 8.576], [7.687, 3.846, 7.724], [4.573, 2.698, 7.836], [4.341, 7.531, 15.282], [4.776, 6.99, 9.781], [0.469, 8.68, 7.331], [9.09, 5.178, 6.086], [7.607, 9.01, 11.94], [5.279, 3.87, 8.751], [5.428, 9.715, 13.096], [10.352, 9.984, 6.555], [3.359, 2.987, 10.807], [0.725, 0.422, 12.31], [9.738, 0.863, 8.686], [9.415, 4.422, 12.94], [5.798, 6.813, 6.969], [8.907, 5.487, 10.22], [4.536, 1.378, 8.792], [9.944, 0.983, 7.085], [3.575, 8.362, 7.417], [6.954, 6.444, 12.907], [6.461, 5.6, 6.14], [2.037, 10.031, 12.713], [6.073, 9.755, 6.81], [5.409, 7.911, 10.961], [9.519, 5.755, 8.704], [6.605, 8.215, 6.658], [3.15, 3.108, 7.176], [6.627, 10.364, 8.226], [1.504, 2.949, 9.104], [10.481, 7.232, 6.814], [4.638, 1.309, 21.997], [3.47, 8.035, 13.987], [1.136, 8.03, 23.387], [1.133, 9.284, 21.804], [4.706, 10.479, 18.223], [6.385, 5.445, 22.286], [3.26, 3.366, 14.848], [1.138, 6.558, 21.999], [6.384, 4.071, 23.757], [8.132, 9.286, 21.804], [9.885, 5.447, 22.287], [4.638, 2.778, 23.388], [6.432, 5.162, 20.199], [1.092, 3.737, 19.679], [9.696, 1.158, 18.471], [5.146, 6.186, 14.809], [8.135, 6.561, 21.996], [9.646, 2.544, 19.922], [2.541, 1.229, 16.423], [1.139, 4.033, 21.807], [6.384, 0.019, 20.189], [9.983, 10.137, 19.912], [4.658, 4.059, 19.659], [1.342, 8.978, 19.692], [3.001, 1.24, 18.426], [2.887, 1.631, 23.814], [2.885, 4.072, 23.765], [8.689, 7.471, 18.781], [9.901, 6.162, 17.901], [9.881, 1.632, 23.814], [2.887, 6.882, 23.814], [6.231, 8.009, 19.46], [7.974, 10.402, 18.195], [4.694, 9.158, 19.738], [1.188, 4.898, 18.019], [6.385, 9.322, 23.762], [8.136, 1.314, 21.988], [4.636, 6.561, 21.995], [2.409, 4.924, 12.35], [9.883, 0.196, 22.287], [8.067, 3.874, 19.663], [6.384, 6.88, 23.814], [9.885, 6.882, 23.813], [4.642, 9.285, 21.802], [4.633, 4.033, 21.806], [2.885, 0.196, 22.287], [2.881, 10.459, 20.165], [9.863, 5.079, 20.023], [1.135, 1.309, 22.004], [6.363, 1.201, 18.468], [4.637, 8.03, 23.386], [1.039, 2.011, 18.463], [2.886, 9.323, 23.756], [8.136, 2.78, 23.383], [8.077, 3.863, 16.045], [8.054, 4.935, 17.937], [8.136, 4.038, 21.801], [6.39, 1.629, 23.811], [8.135, 8.03, 23.388], [9.884, 4.074, 23.758], [6.388, 0.193, 22.286], [3.185, 7.918, 19.485], [6.293, 2.677, 19.772], [2.753, 6.318, 18.234], [7.974, 9.002, 19.66], [4.723, 2.438, 17.638], [1.136, 2.782, 23.391], [8.051, 2.413, 17.849], [2.886, 5.444, 22.291], [9.88, 9.323, 23.759], [0.078, 7.502, 16.562], [0.876, 7.25, 19.0], [6.113, 5.084, 13.704], [6.713, 6.354, 18.714], [10.318, 6.918, 14.897], [5.385, 8.785, 15.549], [4.589, 2.571, 15.72], [10.339, 0.345, 16.502], [1.817, 4.24, 14.015], [8.402, 7.503, 12.643], [3.051, 2.754, 19.735], [4.483, 5.312, 18.188], [2.799, 5.202, 20.161], [1.701, 9.951, 17.951], [3.436, 7.264, 16.593], [1.427, 5.632, 14.907], [8.977, 8.093, 14.305], [9.11, 0.503, 14.974], [8.861, 2.182, 15.375], [5.107, 0.951, 15.101], [7.417, 10.368, 14.85], [0.934, 7.798, 13.482], [0.98, 6.438, 12.224]]}, "structure_after_r2SCAN": {"cell_angstrom": [10.5, 10.5, 29.0], "elements": "O O O O O O O O O O Si O O Si O Si O Si Si Si O O Si O Si Si O O O O O O O O O Si Si Si Si O O O O Si Si Si Si O O O O O O Si O Si Si Si O Si Si O O O Si O O O O O O O O O Hf O O Hf O O O O Hf Hf O Hf Hf O O O O O O O Hf Hf Hf O O O Hf O O O O Hf O O O O O Hf Hf O O O O Hf O O O Hf Hf O O Hf Hf O O O Hf O Hf O O Hf Hf O Hf O Hf O O O Ti Li Ti O Ti O Ti Ti O O O O O O O Ti O O O O Li", "tags": "111111010110011001101100110001111110100000001100101011010100010101000000212212122222111121121111122112211112221212222211212122112222211111212211111111111111111111111", "positions_angstrom": [[4.966, 4.334, 12.367], [9.308, 5.191, 15.738], [10.298, 10.26, 11.101], [1.774, 0.518, 9.602], [9.545, 4.308, 11.2], [0.027, 3.419, 13.497], [4.453, 9.65, 6.947], [10.331, 0.482, 13.544], [8.537, 1.467, 6.498], [9.044, 6.88, 10.926], [3.67, 4.428, 11.373], [7.376, 3.233, 5.186], [0.946, 4.693, 7.187], [5.782, 9.907, 14.575], [5.76, -0.012, 10.684], [6.876, 3.673, 9.109], [5.668, 2.308, 6.71], [6.016, 9.208, 11.638], [2.094, 2.024, 10.286], [7.638, 4.477, 6.226], [7.39, 4.829, 10.091], [6.959, 2.128, 9.631], [7.037, 1.801, 5.971], [3.736, 7.984, 9.006], [1.271, -0.314, 16.186], [0.229, 10.374, 9.558], [4.227, 7.091, 6.599], [0.634, 2.072, 6.779], [2.06, 8.692, 7.081], [1.52, 9.141, 15.038], [6.021, 3.614, 15.296], [3.943, 5.686, 10.367], [7.878, 3.987, 13.595], [1.375, 1.786, 11.741], [9.62, 5.844, 13.166], [10.15, 5.696, 7.211], [2.037, 8.591, 13.602], [1.544, 3.213, 7.517], [5.978, 0.838, 9.358], [6.539, 0.26, 5.594], [0.088, 8.867, 8.913], [5.784, 6.479, 8.576], [7.687, 3.846, 7.724], [4.573, 2.698, 7.836], [4.26, 7.405, 15.188], [4.752, 6.966, 9.764], [0.469, 8.68, 7.331], [9.09, 5.178, 6.086], [7.572, 8.956, 11.947], [5.279, 3.87, 8.751], [5.332, 9.661, 13.045], [10.352, 9.984, 6.555], [3.408, 2.931, 10.724], [0.776, 0.35, 12.257], [9.738, 0.863, 8.686], [9.329, 4.289, 12.852], [5.798, 6.813, 6.969], [8.895, 5.47, 10.191], [4.536, 1.378, 8.792], [9.944, 0.983, 7.085], [3.575, 8.362, 7.417], [6.954, 6.414, 12.942], [6.461, 5.6, 6.14], [2.033, 9.863, 12.579], [6.073, 9.755, 6.81], [5.398, 7.856, 10.956], [9.519, 5.755, 8.704], [6.605, 8.215, 6.658], [3.15, 3.108, 7.176], [6.627, 10.364, 8.226], [1.504, 2.949, 9.104], [10.481, 7.232, 6.814], [4.411, 1.066, 21.724], [3.458, 7.889, 13.851], [0.909, 7.787, 23.114], [0.906, 9.041, 21.531], [4.476, 10.291, 17.965], [6.158, 5.202, 22.014], [3.2, 3.117, 14.624], [0.911, 6.315, 21.726], [6.157, 3.827, 23.484], [7.905, 9.043, 21.531], [9.658, 5.204, 22.014], [4.411, 2.535, 23.116], [6.186, 4.931, 19.924], [0.874, 3.48, 19.417], [9.458, 0.958, 18.223], [5.077, 6.052, 14.777], [7.908, 6.318, 21.724], [9.438, 2.343, 19.67], [2.295, 0.928, 16.149], [0.912, 3.789, 21.534], [6.143, -0.201, 19.917], [9.758, 9.949, 19.66], [4.412, 3.81, 19.384], [1.113, 8.742, 19.451], [2.757, 1.005, 18.15], [2.66, 1.388, 23.542], [2.658, 3.828, 23.492], [8.576, 7.372, 18.474], [9.713, 5.935, 17.737], [9.654, 1.389, 23.541], [2.661, 6.639, 23.542], [6.011, 7.799, 19.103], [7.737, 10.226, 17.933], [4.473, 8.937, 19.455], [0.994, 4.647, 17.788], [6.158, 9.079, 23.489], [7.909, 1.07, 21.716], [4.409, 6.317, 21.722], [2.308, 4.786, 12.209], [9.656, -0.047, 22.015], [7.826, 3.673, 19.398], [6.157, 6.636, 23.541], [9.659, 6.638, 23.54], [4.415, 9.042, 21.529], [4.406, 3.79, 21.533], [2.658, -0.047, 22.014], [2.655, 10.236, 19.902], [9.626, 4.868, 19.759], [0.908, 1.065, 21.731], [6.127, 0.996, 18.201], [4.41, 7.787, 23.114], [0.805, 1.78, 18.181], [2.659, 9.08, 23.483], [7.909, 2.537, 23.11], [8.002, 3.677, 15.858], [7.829, 4.777, 17.695], [7.909, 3.795, 21.528], [6.163, 1.386, 23.539], [7.908, 7.787, 23.115], [9.657, 3.83, 23.485], [6.161, -0.05, 22.013], [2.964, 7.69, 19.277], [6.068, 2.444, 19.527], [2.522, 6.118, 18.01], [7.74, 8.8, 19.37], [4.464, 2.31, 17.447], [0.909, 2.538, 23.118], [7.833, 2.252, 17.633], [2.66, 5.2, 22.019], [9.654, 9.08, 23.486], [0.15, 7.195, 16.442], [0.677, 6.972, 18.885], [6.065, 5.03, 13.63], [6.186, 6.049, 18.322], [10.397, 6.732, 14.752], [5.314, 8.641, 15.481], [4.556, 2.479, 15.558], [10.152, 0.006, 16.341], [1.748, 4.033, 13.847], [8.415, 7.467, 12.626], [2.796, 2.507, 19.489], [4.282, 5.128, 17.948], [2.593, 4.964, 19.896], [1.547, 9.656, 17.712], [3.314, 7.166, 16.464], [1.446, 5.419, 14.79], [9.15, 8.075, 14.205], [9.049, 0.284, 14.793], [8.78, 1.954, 15.261], [5.166, 0.813, 15.167], [7.375, 10.116, 14.7], [0.977, 7.495, 13.17], [0.784, 6.202, 11.909]]}, "run_times": ["melt and quench of 2 cells with the learned potential PET-MAD, 64 runs (165 atoms): 2,270 to 5,485 s each on 4 vCPUs (AMD EPYC, Intel Xeon).", "r²SCAN relaxation, 128 runs (165 atoms): 124 to 843 s each on 16 vCPUs (AMD EPYC, Intel Xeon).", "HSE06 single point, 4 runs (165 atoms): 485 to 1,230 s each on 16 vCPUs (AMD EPYC, Intel Xeon)."]}